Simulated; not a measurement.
{"formula": "Sc5RuIr4", "space_group": "P4/mmm", "property": "Mössbauer parameters", "of": {"nucleus": "99Ru"}, "method": {"name": "r²SCAN", "program": "dft", "known_error": "In our tests its isomer shifts missed 11 measured ones by 0.06 mm/s on average, of a range of 1.9."}, "notes": ["The parameters are for atoms at rest. Velocities are for the γ ray of 89.4 keV. The coupling is eQVzz, for the excited level's tabulated quadrupole moment Q of +231 mb (Stone, IAEA, INDC(NDS)-0833, 2021).", "The isomer shift is against Ru metal, from the density at the nucleus by a straight line that is fitted to the measured shifts of 11 sites. Four of those are complex ions, which we calculated in salts of our own choice. We haven't compared this nucleus's calculated couplings with measured ones.", "Spin–orbit coupling is left out, which can move the gradients at and beside Ir. In our tests it moved some heavy elements' by next to nothing, and Bi's in Bi₂Se₃ by over half."], "caution": "Some of these results are doubtful; see the notes after them.", "structure": {"cell": {"a": 3.201, "c": 16.079}, "sites": [["Sc", "1a", 0, 0, 0], ["Sc", "2g", 0, 0, 0.2017], ["Sc", "2g", 0, 0, 0.4028], ["Ru", "1d", 0.5, 0.5, 0.5], ["Ir", "2h", 0.5, 0.5, 0.1002], ["Ir", "2h", 0.5, 0.5, 0.3005]], "relaxed_in": "r²SCAN", "starting_structure": "a calculated one from the Alexandria database"}, "values": {"sites": {"Ru": {"isomer_shift_mm_per_s": -0.13, "quadrupole_coupling_mm_per_s": 0.18, "Vzz_1e21_V_per_m2": 2.34, "asymmetry": 0, "Vzz_axis": "along c"}}}, "ground_state": {"method": "r²SCAN", "program": "dft", "energy_above_hull_meV_per_atom": 14, "magnetic_order": "none"}, "notes_on_the_results": {"notes": ["At Ru, a coarser mesh of k-points changes the quadrupole coupling by 0.01 mm/s.", "By Löwdin's projections, Ru's d orbitals hold 7.61 electrons, and dxy + dx²−y² − (dxz + dyz)/2 − dz² is +0.05, with z along the axis of Vzz. These counts move charge from anions to cations, so they compare only between sites with like neighbours, and to about 0.03 electron. A positive imbalance makes Vzz more positive, but uneven p orbitals, which aren't counted, often outweigh it."]}, "run_times": {"this_property": ["r²SCAN single point with electric field gradients (10 atoms, 2,400 k-points): 18 s on 16 vCPUs (AMD EPYC).", "r²SCAN single point with electric field gradients (10 atoms, 1,176 k-points): 30 s on 4 vCPUs (AMD EPYC).", "r²SCAN single point (10 atoms, 512 k-points): 25 s on 4 vCPUs (AMD EPYC).", "Together these used 8.5 vCPU-minutes."]}}